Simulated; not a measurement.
{"formula": "DyRu2SiC", "space_group": "Cmcm", "property": "surface energy and work function", "of": {"face": "(1 0 0)", "termination": "DyRu2SiC, with DyRu2SiC at 1.90 Å beneath it as cut"}, "method": {"name": "r²SCAN on a slab", "program": "our DFT code", "known_error": "In our r²SCAN tests, work functions were 0.2 eV too low on average and up to 0.7 (37 faces of 16 crystals), and five elements' mean surface energies within 21% of measurement; compounds' are untested."}, "notes": ["The surface stress is rough: in our test on one face of a metal, it went from 0.8 to 1.9 N/m with the mesh and the thickness.", "The slab is bare and stoichiometric. A learned potential (PET-OMat) chose its cut and starting positions, from which r²SCAN relaxed it. A reconstruction may have been missed, and no other thickness was tried.", "The remaining notes are on the crystal's structure and ground state.", "Dy is calculated as trivalent, with its 4f electrons held in the core, so their moment and levels are left out. Its PAW file is pslibrary's, regenerated with an added f projector that was set by agreement with VASP."], "structure": {"cell": {"a": 3.794, "b": 11.046, "c": 7.105}, "sites": [["Dy", "4c", 0, 0.452, 0.25], ["Ru", "8f", 0, 0.164, 0.0568], ["Si", "4c", 0, 0.7306, 0.25], ["C", "4a", 0, 0, 0]], "relaxed_in": "r²SCAN", "starting_structure": "a calculated one from the Materials Project", "slab": {"atoms": 60, "thickness_A": 11.4, "surface_cell": {"a": 7.1, "b": 11.05, "gamma": 90.0}}}, "values": {"surface_energy_J_per_m2": 2.3, "work_function_eV": 4.1, "tensile_surface_stress_averaged_over_directions_N_per_m": 1.3, "outer_atoms_move_out_from_slab_middle_A": {"Dy": -0.3, "Ru": -0.02, "Si": -0.01, "C": 0.02}}, "ground_state": {"method": "r²SCAN", "program": "our DFT code", "energy_above_hull_meV_per_atom": 0, "magnetic_order_without_4f_moments": "none"}, "notes_on_the_results": {"notes": ["The cut breaks 20.4 Dy–Ru (3.16 to 3.31 Å), 10.2 Dy–C (2.65 Å), 10.2 Ru–Si (2.45 Å), 5.1 Dy–Si (3.10 Å) and 5.1 Ru–Ru (2.80 Å) bonds per nm², for the two new faces together."]}, "run_times": {"this_property": ["The learned potential PET-OMat, first guess at the structure, which DFT may not use (10 atoms): 13 s on 4 vCPUs (AMD EPYC).", "The learned potential PET-OMat, screening and relaxations of candidate slabs, 3 runs (at most 112 atoms): from 32 s (1 face) to 5.4 min (15 faces) on 16 vCPUs (AMD EPYC), summing to 6.8 min.", "Our DFT code, r²SCAN relaxation in a fixed cell (50 atoms, 28 k-points, cell with vacuum, 6 steps): 5 s on one H100 GPU.", "Our DFT code, r²SCAN relaxation in a fixed cell (40 atoms, 35 k-points, cell with vacuum, 7 steps): 97 s on 16 vCPUs (AMD EPYC).", "Our DFT code, r²SCAN single point (50 atoms, 60 k-points, cell with vacuum): 61 s on 16 vCPUs (AMD EPYC).", "Our DFT code, r²SCAN single point, 3 runs: from 80 s (20 atoms, 800 k-points) to 4.8 min (40 atoms, 80 k-points, cell with vacuum) on 4 vCPUs, summing to 9.3 min.", "Our DFT code, r²SCAN relaxation in a fixed cell, 2 runs (cell with vacuum, 5 steps): 44 s (20 atoms, 100 k-points) and 45 s (60 atoms, 24 k-points) on 16 vCPUs.", "Our DFT code, r²SCAN single point, 4 runs: from 11 s (10 atoms, 2,250 k-points) to 2.2 min (60 atoms, 40 k-points, cell with vacuum) on 16 vCPUs, summing to 4.1 min.", "Together these used 4.6 vCPU-hours and 5 s of an H100.", "These runs were for 4 cuts of its faces together."]}}